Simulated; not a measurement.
{"formula": "GdCrRuO6", "space_group": "Cc", "property": "Mössbauer parameters", "of": {"nucleus": "99Ru"}, "method": {"name": "r²SCAN", "program": "dft", "known_error": "In our tests its isomer shifts missed 11 measured ones by 0.06 mm/s on average, of a range of 1.9."}, "notes": ["The parameters are for atoms at rest. Velocities are for the γ ray of 89.4 keV. They are calculated without the U, on the structure and in the magnetic order that r²SCAN+U gave. The coupling is eQVzz, for the excited level's tabulated quadrupole moment Q of +231 mb (Stone, IAEA, INDC(NDS)-0833, 2021).", "The hyperfine field rests on the calculated magnetic order, leaves out its orbital and dipolar parts, which can be as large, and isn't given as a value. In our tests on two oxides, with parallel spins, it was 0.9 and 2.9 times the measured one.", "The isomer shift is against Ru metal, from the density at the nucleus by a straight line that is fitted to the measured shifts of 11 sites. Four of those are complex ions, which we calculated in salts of our own choice. We haven't compared this nucleus's calculated couplings with measured ones.", "Spin–orbit coupling is left out, which can move the gradients at and beside Gd. In our tests it moved some heavy elements' by next to nothing, and Bi's in Bi₂Se₃ by over half.", "The gradients are those of the magnetic state, whose order, uneven filling of the orbitals or slight distortion can give a site a gradient or an asymmetry that the structure's symmetry forbids.", "The gradient at Ru depends on how its open d shell is filled, which spin–orbit coupling, left out here, can change. In our tests on four salts of Fe with nearly degenerate d orbitals, the splittings were mostly 1.6 to 3 times too large.", "A range runs over a site's atoms, which the magnetic state makes differ.", "The remaining notes are on the crystal's structure and ground state.", "r²SCAN+U can choose the wrong magnetic order, or give one to a crystal that really has none.", "With a U, an order of the d orbitals can distort a crystal far more than it really does."], "caution": "The crystal's structure or ground state is in some doubt; see the notes after the results.", "structure": {"cell": {"a": 5.027, "b": 8.812, "c": 9.873, "beta": 90.54}, "sites": [["Gd", "4a", 0, 0.0015, 0], ["Cr", "4a", 0.002, 0.3365, 0.7506], ["Ru", "4a", 0.494, 0.1656, 0.752], ["O", "4a", 0.1259, 0.4932, 0.6457], ["O", "4a", 0.1752, 0.1813, 0.6424], ["O", "4a", 0.1757, 0.1799, 0.1484], ["O", "4a", 0.3021, 0.3169, 0.8603], ["O", "4a", 0.3173, 0.3166, 0.3565], ["O", "4a", 0.3604, 0.001, 0.862]], "relaxed_in": "r²SCAN+U (U = 1 eV on Cr)", "starting_structure": "a calculated one from the Open Quantum Materials Database"}, "values": {"sites": {"Ru": {"isomer_shift_mm_per_s": {"from": 0.03, "to": 0.05}, "quadrupole_coupling_mm_per_s": {"from": 0.36, "to": 0.43}, "Vzz_1e21_V_per_m2": {"from": 4.64, "to": 5.49}, "asymmetry": {"from": 0.39, "to": 0.63}, "contact_hyperfine_field_T": null}}}, "ground_state": {"method": "r²SCAN+U", "program": "dft", "energy_above_hull_meV_per_atom": 30, "magnetic_order": "antiferromagnetic"}, "notes_on_the_results": {"notes": ["At Ru the calculation gives a contact hyperfine field of −46.2 to +14.1 T, counted as positive along the crystal's net spin moment.", "By the DFT code in r²SCAN the crystal has a gap, with moments of up to 6.86 μB, so these values are of another state than the DFT code's in r²SCAN+U.", "The remaining notes are on the crystal's structure and ground state.", "The crystal's relaxation began in space group P-31c with 18 atoms in the primitive cell, and didn't keep that symmetry.", "The electrons with a U may settle in several states, and this is the lowest that a search found in this cell.", "The crystal has moments on Ru, which has no U, and in our tests on such compounds the gap in r²SCAN+U was typically a third of HSE06's.", "The ground state leaves out spin–orbit coupling, which is strong on Ru, and can change or remove the moments, and with them the order and any gap."]}, "run_times": {"this_property": ["r²SCAN single point, 3 runs (36 atoms, spin-polarised): from 1.8 min (24 k-points) to 12 min (90 k-points) on 16 vCPUs, summing to 22 min.", "r²SCAN single point with electric field gradients, 2 runs (36 atoms, 90 k-points, spin-polarised): 8.2 to 11 min each on 16 vCPUs (Intel Xeon).", "Together these used 11 vCPU-hours."]}}